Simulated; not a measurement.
{"material": "amorphous ZrO₂", "defect": "interstitial Co", "method": "These results are calculated by density functional theory, in the hybrid HSE06 unless a key names another functional. The film is modelled by 6 periodic cells, with no surface, which were chosen from 12 for a low energy and a wide gap. First the learned potential PET-MAD-S 1.6 quenched them from the melt at about 70 K/ps, with springs to keep hot anions from pairing. r²SCAN then aged each by keeping whichever of over 100 local disturbances lowered it, and r²SCAN+rVV10 relaxed it to zero stress. Plain r²SCAN then relaxed its atoms once more. Each site is a random hollow of a cell. The film only relaxes about the defect, and isn't melted or annealed with it, so an impurity that was there during growth may be bonded otherwise. The search can move the defect by a bond or more, and to another place at each charge. Our plane-wave PAW DFT code relaxed each charge at fixed volume and spin, first in r²SCAN (500 eV) from distorted starts and from the neighbouring charges' structures, and then in HSE06 (450 eV) from the best of those, and at some sites also from the bond that two holes make in the cell with nothing added, at Γ. Spin–orbit coupling and zero-point motion are left out. Charged cells have Kumagai and Oba's correction, and vertical levels that of Gake et al., both in our own code, with the film's dielectric constants from perturbation theory in r²SCAN, at Γ in one to three of its cells. A carrier that is trapped away from the defect gets a point charge of its own, even in a neutral cell. Where such a neutral has one pair and no spin, the defect's point charge is shifted by the dipole of the ions' moves. With a distant carrier the correction is rough, and can be off by more than the error stated below.", "known_error": "In our tests, mostly on vacancies, H and main-group guests in oxides and nitrides, a site's thermodynamic level in HSE06 moved by 0.05 eV in VASP at the same structures (root mean square), by 0.2 in a cell four times as large, and by 0.2 with 60% more starts, which moved a mean of six sites by 0.1. Most hardly moved, and a few by 1 eV or more. Those starts moved HSE06's vertical levels by 0.4 eV, and formation energies in both HSE06 and r²SCAN by 0.2, apart from two sites in Si₃N₄. Where we compared them, HSE06's gaps of such cells lay from about 1.5 eV under measured ones (SiO₂ and AlN) to about 1 over (Nb₂O₅), so whether a level near an edge is in a real film's gap isn't settled.", "check_against_measurements": "In HSE06, eleven vertical levels in amorphous oxides were 0.9 eV from measured absorption, photoemission and detrapping energies (root mean square), which misses our bar of 0.6, though an absorption also has the attraction that these leave out. The error in a change was 1.2 eV, against 2.1 for predicting none. HSE06's thermodynamic levels in two silicate glasses failed against redox potentials in melts: under 80% of pairs were in order, and changes were worse than predicting none. A melt compensates each charge and these cells don't, and the errors follow the defect's charge, by about 1 eV for each unit.", "definitions": "A level is the Fermi level at which two relaxed charges are equal in energy, whatever barrier lies between them. A vertical level keeps the atoms of its first charge, and has no attraction between electron and hole. Each method's edges are its own highest filled and lowest empty levels of the same cell with nothing added. They can be tail states, and they and the film's own traps can lie on the miscoordinated atoms that a fast quench leaves. U is the level at which a charge gains an electron less that at which it loses one. It is given only at sites where every carrier is on or beside the defect, and the spin on the Co changes in both steps with no bond between anions made or broken, so its mean needn't be the difference of the mean levels. A carrier counts as spread if under about half of it lies in a sphere of 15 atoms' volume. So small a cell can't hold a shallow, hydrogen-like state. A state with no unpaired electron is spin-restricted. Each method has its own state of each charge, which is the lowest that it found before any correction, except that one with a spread carrier has to be 0.7 eV lower to count, and one with a carrier trapped elsewhere 0.5 eV. Charges that weren't tried can be lower, as the film itself can trap further carriers. A bond is any contact within 0.45 Å of the covalent radii's sum that no third atom bridges at over 80°. But two cations, or two anions, that have two N or O neighbours in common count as bonded only if they share a filled orbital near the gap. Formation energies have the Fermi level at the method's own valence edge, and exchange atoms with fcc Co. They leave out what the glass itself gained, where undoing the defect shows a gain. If the Co held all the change, its formal valence would be the charge.", "charges_tried": ["+4", "+3", "+2", "+1", "0"], "sites": 6, "levels": [{"charges": "+4/+3", "above_valence_edge_in_hse06_ev": {"mean": 0.85, "standard_deviation": 0.46, "sites": 6}, "below_conduction_edge_in_hse06_ev": {"mean": 4.36, "standard_deviation": 0.54, "sites": 6}, "above_valence_edge_by_site_in_hse06_ev": [1.37, 0.22, 0.6, 1.39, 0.84, 0.69], "above_valence_edge_where_all_carriers_are_on_or_beside_the_defect_in_hse06_ev": {"mean": 0.59, "standard_deviation": 0.26, "sites": 4}, "above_valence_edge_in_r2scan_ev": {"mean": 0.35, "standard_deviation": 0.26, "sites": 6}, "notes_on_hse06": ["At 2 of the 6 sites a carrier lies mainly on the film's atoms beyond the defect's first neighbours at charge +4, in a trap that the film has anyway or that the defect made."]}, {"charges": "+3/+2", "above_valence_edge_in_hse06_ev": {"mean": 1.35, "standard_deviation": 0.33, "sites": 6}, "below_conduction_edge_in_hse06_ev": {"mean": 3.85, "standard_deviation": 0.3, "sites": 6}, "above_valence_edge_by_site_in_hse06_ev": [1.21, 1.63, 1.65, 0.95, 1.03, 1.66], "above_valence_edge_in_r2scan_ev": {"mean": 0.94, "standard_deviation": 0.35, "sites": 6}}, {"charges": "+2/+1", "above_valence_edge_in_hse06_ev": {"mean": 3.43, "standard_deviation": 0.19, "sites": 6}, "below_conduction_edge_in_hse06_ev": {"mean": 1.78, "standard_deviation": 0.13, "sites": 6}, "above_valence_edge_by_site_in_hse06_ev": [3.46, 3.51, 3.39, 3.15, 3.36, 3.71], "above_valence_edge_in_r2scan_ev": {"mean": 2.35, "standard_deviation": 0.17, "sites": 6}}, {"charges": "+1/0", "above_valence_edge_in_hse06_ev": {"mean": 4.26, "standard_deviation": 0.26, "sites": 6}, "below_conduction_edge_in_hse06_ev": {"mean": 0.95, "standard_deviation": 0.2, "sites": 6}, "above_valence_edge_by_site_in_hse06_ev": [4.55, 4.33, 3.85, 4.09, 4.48, 4.24], "above_valence_edge_where_all_carriers_are_on_or_beside_the_defect_in_hse06_ev": {"mean": 4.16, "standard_deviation": 0.27, "sites": 4}, "above_valence_edge_in_r2scan_ev": {"mean": 3.3, "standard_deviation": 0.34, "sites": 6}, "notes_on_hse06": ["At 2 of the 6 sites a carrier lies mainly on the film's atoms beyond the defect's first neighbours at charge 0, in a trap that the film has anyway or that the defect made."]}, {"charges": "+4/+2", "above_valence_edge_in_hse06_ev": {"mean": 1.1, "standard_deviation": 0.14, "sites": 6}, "below_conduction_edge_in_hse06_ev": {"mean": 4.11, "standard_deviation": 0.23, "sites": 6}, "above_valence_edge_by_site_in_hse06_ev": [1.29, 0.93, 1.12, 1.17, 0.93, 1.17], "above_valence_edge_where_all_carriers_are_on_or_beside_the_defect_in_hse06_ev": {"mean": 1.04, "standard_deviation": 0.13, "sites": 4}, "above_valence_edge_in_r2scan_ev": {"mean": 0.65, "standard_deviation": 0.19, "sites": 6}, "notes_on_hse06": ["At 2 of the 6 sites a carrier lies mainly on the film's atoms beyond the defect's first neighbours at charge +4, in a trap that the film has anyway or that the defect made."]}], "vertical_levels": [{"from_charge": "+4", "to_charge": "+3", "above_valence_edge_in_hse06_ev": {"mean": 1.6, "standard_deviation": 0.43, "sites": 4}, "below_conduction_edge_in_hse06_ev": {"mean": 3.65, "standard_deviation": 0.47, "sites": 4}, "above_valence_edge_by_site_in_hse06_ev": [null, 1.04, 1.59, null, 2.08, 1.69], "notes_on_hse06": ["At 2 of the 6 sites there is no value, as a carrier lay away from the defect, the orbital nearest the gap wasn't the defect's, the changed state wasn't found on it, or a calculation failed. Any mean leaves such sites out."]}, {"from_charge": "+3", "to_charge": "+4", "above_valence_edge_in_hse06_ev": {"mean": -0.32, "sites": 1}, "below_conduction_edge_in_hse06_ev": {"mean": 5.56, "sites": 1}, "above_valence_edge_by_site_in_hse06_ev": [null, null, null, null, null, -0.32], "notes_on_hse06": ["At 5 of the 6 sites there is no value, as a carrier lay away from the defect, the orbital nearest the gap wasn't the defect's, the changed state wasn't found on it, or a calculation failed. Any mean leaves such sites out.", "At 1 of the 6 sites it lies within the valence band."]}, {"from_charge": "+3", "to_charge": "+2", "above_valence_edge_in_hse06_ev": {"mean": 2.66, "standard_deviation": 0.44, "sites": 6}, "below_conduction_edge_in_hse06_ev": {"mean": 2.55, "standard_deviation": 0.41, "sites": 6}, "above_valence_edge_by_site_in_hse06_ev": [2.4, 3.11, 2.75, 2.32, 2.14, 3.21]}, {"from_charge": "+2", "to_charge": "+3", "above_valence_edge_in_hse06_ev": {"mean": 0.16, "standard_deviation": 0.35, "sites": 6}, "below_conduction_edge_in_hse06_ev": {"mean": 5.05, "standard_deviation": 0.33, "sites": 6}, "above_valence_edge_by_site_in_hse06_ev": [-0.01, 0.34, 0.62, -0.3, -0.11, 0.41], "notes_on_hse06": ["At 3 of the 6 sites it lies within the valence band."]}, {"from_charge": "+2", "to_charge": "+1", "above_valence_edge_in_hse06_ev": {"mean": 4.51, "standard_deviation": 0.29, "sites": 5}, "below_conduction_edge_in_hse06_ev": {"mean": 0.71, "standard_deviation": 0.22, "sites": 5}, "above_valence_edge_by_site_in_hse06_ev": [4.41, 4.82, null, 4.17, 4.35, 4.82], "notes_on_hse06": ["At 1 of the 6 sites there is no value, as a carrier lay away from the defect, the orbital nearest the gap wasn't the defect's, the changed state wasn't found on it, or a calculation failed. Any mean leaves such sites out."]}, {"from_charge": "+1", "to_charge": "+2", "above_valence_edge_in_hse06_ev": {"mean": 2.2, "standard_deviation": 0.25, "sites": 6}, "below_conduction_edge_in_hse06_ev": {"mean": 3.01, "standard_deviation": 0.25, "sites": 6}, "above_valence_edge_by_site_in_hse06_ev": [2.46, 1.9, 2.03, 2.02, 2.27, 2.49]}, {"from_charge": "0", "to_charge": "+1", "above_valence_edge_in_hse06_ev": {"mean": 3.11, "standard_deviation": 0.34, "sites": 4}, "below_conduction_edge_in_hse06_ev": {"mean": 2.05, "standard_deviation": 0.33, "sites": 4}, "above_valence_edge_by_site_in_hse06_ev": [null, null, 2.63, 3.17, 3.44, 3.19], "notes_on_hse06": ["At 2 of the 6 sites there is no value, as a carrier lay away from the defect, the orbital nearest the gap wasn't the defect's, the changed state wasn't found on it, or a calculation failed. Any mean leaves such sites out."]}], "u_by_charge_in_hse06_ev": {"+3": {"mean": 0.91, "standard_deviation": 0.51, "sites": 4}, "+2": {"mean": 2.08, "standard_deviation": 0.23, "sites": 6}, "+1": {"mean": 0.76, "standard_deviation": 0.32, "sites": 4}}, "states_in_hse06": [{"charge": "+4", "sites_by_where_its_carriers_lie": {"on or beside the defect": 4, "some trapped elsewhere in the film": 2}, "sites_where_it_is_the_lowest_of_the_charges_tried_somewhere_in_the_gap": 6, "sites_by_unpaired_electrons": {"3": 5, "1": 1}, "sites_by_element_with_most_spin": {"Co": 6}, "sites_with_a_new_bond_between_anions": {"O–O": 2}, "the_guests_spin_and_bonds_are_of": "the 4 of these sites with no carrier elsewhere", "spin_on_the_added_Co_where_the_state_has_unpaired_electrons": {"mean": 2.0, "standard_deviation": 0.7, "sites": 4}, "bonds_of_the_added_Co": {"O": {"mean_number": 5.2, "mean_length_angstrom": 1.86}}, "formation_energy_in_r2scan_ev": {"mean": -4.5, "standard_deviation": 0.61, "sites": 6}}, {"charge": "+3", "sites_by_where_its_carriers_lie": {"on or beside the defect": 6}, "sites_where_it_is_the_lowest_of_the_charges_tried_somewhere_in_the_gap": 4, "sites_by_unpaired_electrons": {"4": 4, "2": 2}, "sites_by_element_with_most_spin": {"Co": 6}, "spin_on_the_added_Co_where_the_state_has_unpaired_electrons": {"mean": 2.7, "standard_deviation": 0.65, "sites": 6}, "bonds_of_the_added_Co": {"O": {"mean_number": 4.8, "mean_length_angstrom": 1.94}}, "formation_energy_in_r2scan_ev": {"mean": -4.15, "standard_deviation": 0.54, "sites": 6}}, {"charge": "+2", "sites_by_where_its_carriers_lie": {"on or beside the defect": 6}, "sites_where_it_is_the_lowest_of_the_charges_tried_somewhere_in_the_gap": 6, "sites_by_unpaired_electrons": {"3": 6}, "sites_by_element_with_most_spin": {"Co": 6}, "spin_on_the_added_Co_where_the_state_has_unpaired_electrons": {"mean": 2.69, "standard_deviation": 0.02, "sites": 6}, "bonds_of_the_added_Co": {"O": {"mean_number": 4.8, "mean_length_angstrom": 2.05}}, "formation_energy_in_r2scan_ev": {"mean": -3.21, "standard_deviation": 0.34, "sites": 6}}, {"charge": "+1", "sites_by_where_its_carriers_lie": {"on or beside the defect": 6}, "sites_where_it_is_the_lowest_of_the_charges_tried_somewhere_in_the_gap": 6, "sites_by_unpaired_electrons": {"2": 6}, "sites_by_element_with_most_spin": {"Co": 6}, "spin_on_the_added_Co_where_the_state_has_unpaired_electrons": {"mean": 2.0, "standard_deviation": 0.08, "sites": 6}, "bonds_of_the_added_Co": {"O": {"mean_number": 4.5, "mean_length_angstrom": 2.13}}, "formation_energy_in_r2scan_ev": {"mean": -0.86, "standard_deviation": 0.33, "sites": 6}}, {"charge": "0", "sites_by_where_its_carriers_lie": {"on or beside the defect": 4, "some trapped elsewhere in the film": 2}, "sites_where_it_is_the_lowest_of_the_charges_tried_somewhere_in_the_gap": 6, "sites_by_unpaired_electrons": {"1": 5, "3": 1}, "sites_by_element_with_most_spin": {"Co": 6}, "the_guests_spin_and_bonds_are_of": "the 4 of these sites with no carrier elsewhere", "spin_on_the_added_Co_where_the_state_has_unpaired_electrons": {"mean": 1.79, "standard_deviation": 0.4, "sites": 4}, "bonds_of_the_added_Co": {"O": {"mean_number": 4.0, "mean_length_angstrom": 2.12}, "Zr": {"mean_number": 0.5, "mean_length_angstrom": 2.78}}, "formation_energy_in_r2scan_ev": {"mean": 2.44, "standard_deviation": 0.31, "sites": 6}}], "film": {"cells": 6, "atoms_in_a_cell": {"O": 72, "Zr": 36}, "atoms_of_all_its_cells_by_number_of_bonds_in_r2scan": {"O": {"2": 12, "3": 262, "4": 156, "5": 2}, "Zr": {"5": 6, "6": 79, "7": 109, "8": 21, "9": 1}}, "density_in_r2scan_rvv10_g_per_cm3": 5.51, "static_dielectric_constant_in_r2scan": 21.55, "electronic_dielectric_constant_in_r2scan": 4.72, "gap_in_hse06_ev": 5.21, "gap_in_r2scan_ev": 4.05, "cells_found_to_trap_one_hole_stably_with_nothing_added_in_hse06": "6 of 6", "level_of_that_hole_above_valence_edge_in_hse06_ev": {"mean": 0.97, "standard_deviation": 0.06, "sites": 6}, "cells_found_to_trap_one_electron_stably_with_nothing_added_in_hse06": "6 of 6", "level_of_that_electron_above_valence_edge_in_hse06_ev": {"mean": 4.61, "standard_deviation": 0.12, "sites": 6}}, "run_times": ["a batch of r²SCAN relaxations in our DFT code, 177 runs (108 to 109 atoms): 10 to 938 s each on 16 vCPUs (AMD EPYC, Intel Xeon).", "a batch of HSE06 relaxations in our DFT code, 50 runs (108 to 109 atoms): 35 to 1,281 s each on 16 vCPUs (AMD EPYC, Intel Xeon).", "a batch of HSE06 single points in our DFT code, 6 runs (109 atoms): 501 to 1,197 s each on 16 vCPUs (AMD EPYC).", "a further HSE06 relaxation in our DFT code, 4 runs (109 atoms): 228 to 489 s each on 16 vCPUs (Intel Xeon).", "a further r²SCAN relaxation in our DFT code, 2 runs (109 atoms): 38 to 72 s each on 16 vCPUs (Intel Xeon).", "a further HSE06 relaxation in our DFT code, 2 runs (109 atoms): 1,051 to 1,446 s each on 8 vCPUs (Intel Xeon)."]}